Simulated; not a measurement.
{"formula": "CrRhSnO6", "space_group": "P4_2nm", "property": "Mössbauer parameters", "of": {"nucleus": "119Sn"}, "method": {"name": "r²SCAN", "program": "dft", "known_error": "In our tests its isomer shifts missed 27 measured ones by 0.12 mm/s on average, and its splittings were typically a quarter off, and too large for tin(II)."}, "notes": ["The parameters are for atoms at rest. Velocities are for the γ ray of 23.87 keV. They are calculated without the U, on the structure and in the magnetic order that r²SCAN+U gave. The splitting has the sign of eQVzz, for the excited level's tabulated quadrupole moment Q of −132 mb (Stone, IAEA, INDC(NDS)-0833, 2021).", "The hyperfine field rests on the calculated magnetic order, leaves out its orbital and dipolar parts, and isn't given as a value. At Sb in Pd₂MnSb it was 15% too large (Phys. Rev. C 13, OSTI 7362589).", "The isomer shift is against CaSnO₃ or SnO₂, from the density at the nucleus by a straight line that is fitted to the measured shifts of 27 sites. How well it ranks similar crystals hasn't been tested.", "Spin–orbit coupling is left out, which can move the gradients at and beside Sn. In our tests it moved some heavy elements' by next to nothing, and Bi's in Bi₂Se₃ by over half.", "The gradients are those of the magnetic state, whose order, uneven filling of the orbitals or slight distortion can give a site a gradient or an asymmetry that the structure's symmetry forbids.", "The remaining notes are on the crystal's structure and ground state.", "The magnetic orders were compared without spin–orbit coupling, which is strong on Rh, and can change which is lowest.", "r²SCAN+U can choose the wrong magnetic order, or give one to a crystal that really has none."], "caution": "The crystal's structure or ground state is in some doubt; see the notes after the results.", "values": {"sites": {"Sn": {"isomer_shift_mm_per_s": 0.2, "quadrupole_splitting_mm_per_s": -0.6, "Vzz_1e21_V_per_m2": 7.19, "asymmetry": 0.11, "Vzz_axis": "at right angles to c", "contact_hyperfine_field_T": null}}}, "structure": {"cell": {"a": 4.561, "c": 9.278}, "sites": [["Cr", "2a", 0, 0, 0], ["Rh", "2a", 0, 0, 0.335], ["Sn", "2a", 0, 0, 0.6681], ["O", "4c", 0.1853, 0.1853, 0.1645], ["O", "4c", 0.2015, 0.2015, 0.4964], ["O", "4c", 0.1981, 0.1981, 0.8411]], "relaxed_in": "r²SCAN+U (U = 1 eV on Cr)", "starting_structure": "a calculated one from the Alexandria database"}, "ground_state": {"method": "r²SCAN+U", "program": "dft", "energy_above_hull_meV_per_atom": 67, "magnetic_order": "ferrimagnetic"}, "notes_on_the_results": {"notes": ["At Sn the calculation gives a contact hyperfine field of +30.6 T, counted as positive along the crystal's net spin moment.", "By Löwdin's projections, Sn's valence shell holds 0.83 s and 1.45 p electrons, of which the p orbital along the axis of Vzz holds 0.47 electrons, and the two across it 0.49 each on average. These counts move charge from anions to cations, so they compare only between sites with like neighbours, and to about 0.03 electron. In our tests an imbalance of under 0.2 electron followed the gradient poorly. In a few test crystals an s electron was worth about +3.6 mm/s of shift, and a p electron −0.4.", "The remaining notes are on the crystal's structure and ground state.", "The electrons with a U may settle in several states, and this is the lowest that a search found in this cell.", "The crystal comes out as a metal with its U, which suits insulators: a U favours moments, and an order of charges or orbitals that would open a gap can be missed."]}, "run_times": {"this_property": ["r²SCAN single point, 2 runs (18 atoms, spin-polarised): 32 s (75 k-points) and 66 s (192 k-points) on 4 vCPUs (AMD EPYC).", "r²SCAN single point, 2 runs (18 atoms, 486 k-points, spin-polarised): 45 to 77 s each on 16 vCPUs (AMD EPYC).", "r²SCAN single point with electric field gradients, 2 runs (18 atoms, spin-polarised): 42 s (486 k-points) and 56 s (968 k-points) on 16 vCPUs (AMD EPYC).", "Together these used 65 vCPU-minutes."]}}